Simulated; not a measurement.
{"material": "amorphous Hf₆₉Sc₁₆Ti₁₅ oxide", "nominal_atomic_percent": {"Hf": 23.63, "O": 65.75, "Sc": 5.48, "Ti": 5.14}, "how_its_cells_were_made": "The learned potential PET-MAD-S 1.6 cooled 6 melts of about 102 atoms (starting temperature 4100 to 4500 K) at 94 to 300 K/ps, with its pressure corrected to DFT's, to 45% of their starting temperature, and then to 300 K in a few ps. VASP, in r²SCAN+rVV10 without spin, then relaxed each glass's atoms and volume at 0 K. Springs kept the hot anions from pairing. So fast a quench leaves more disorder than a real glass has, and the composition may really crystallise or unmix.", "cells": 6, "density": {"method": "The volume that VASP's r²SCAN+rVV10 gave after the learned potential's quench.", "known_error": "It was 4% from the measured density (root mean square) in 45 oxide glasses and dense films.", "g_per_cm3": 7.83}, "thermal_conductivity": {"method": "Calculated by the harmonic theory of Allen and Feldman, in r²SCAN+rVV10 without spin, by our plane-wave PAW DFT code. That relaxed each cell's atoms again at its volume, to 0.003 eV/Å, and found its force constants by perturbation theory, at 500 eV and Γ. They were interpolated to 4×4×4 wavevectors, with the long-ranged forces of the Born charges. A mode's diffusivity sums its couplings to the others by the heat flux, and we gave that sum's delta function a Gaussian's standard deviation of 1.1 to 1.2 meV, which is four spacings of the lower half of the modes. The modes have Bose–Einstein statistics, and the structure is frozen at every temperature. Anharmonicity, the long free paths of sound waves, any electrons' heat and a film's interfaces are left out.", "known_error": "It usually reads low, and it failed its check on films. For about 55 bulk oxide glasses at room temperature, it gave a median 0.8 of the measured value, and 0.65 to 1.1 for eight in ten. About a quarter of those were measured as diffusivities, which we multiplied by our own heat capacities. For 19 oxide and nitride films the median was 0.8 too, but that range was 0.5 to 1.6, and it predicted the changes between one laboratory's films no better than assuming none. In–Zn and In–Ga–Zn oxides read 0.45 to 0.75, and no oxide of Hf or Zr could be checked. Other temperatures are nearly unchecked, and the cold values can be much lower still, as Si₃N₄'s was at 100 K.", "numerical_tests": "In tests on three to fourteen oxide cells each, other k-points, a higher cutoff or HSE06 moved the value at 300 K by under 2%. Twice the atoms moved Al₂O₃'s by 2%, and SiO₂'s by −1 ± 8%. VASP's force constants, with our own sum, agreed within 3% in two cells.", "cautions": ["Some of these results are doubtful; see the notes after them."], "at_300_k_w_per_m_k": 0.872, "its_standard_error_over_the_cells": 0.01, "by_cell_at_300_k_w_per_m_k": {"1": 0.905, "2": 0.881, "3": 0.836, "4": 0.856, "5": 0.905, "6": 0.851}, "thermal_diffusivity_at_300_k_mm2_per_s": 0.342, "by_temperature_w_per_m_k": {"100 K": 0.405, "150 K": 0.575, "200 K": 0.707, "250 K": 0.803, "300 K": 0.872, "400 K": 0.959, "500 K": 1.01, "600 K": 1.04}, "notes_on_the_results": {"cautions": ["In cells 1 and 3, some interpolated modes away from Γ are imaginary, and are left out."]}}, "minimum_thermal_conductivity": {"method": "Cahill and Pohl's formula, for comparison, with the speeds of sound from Voigt's averages of VASP's r²SCAN+rVV10 elastic constants. For those a learned potential proposed how the ions follow a strain.", "known_error": "For about 75 oxides and nitrides, the value at 300 K was a median 1.0 times the measured one, and 0.7 to 1.6 for eight in ten. Such cells' Young's moduli average about a fifth under the measured ones, so the speeds are probably a tenth low.", "longitudinal_and_transverse_speeds_km_per_s": [4.97, 2.55], "at_300_k_w_per_m_k": 0.95, "at_high_temperature_w_per_m_k": 1.1}, "thermodynamics": {"method": "Our harmonic sums over the same r²SCAN+rVV10 modes of our DFT code, at constant volume.", "known_error": "They weren't checked against measurements. They leave out anharmonicity, expansion, the glass transition and the configurational entropy.", "heat_capacity_j_per_g_k": {"100 K": 0.13, "150 K": 0.199, "200 K": 0.254, "250 K": 0.295, "300 K": 0.325, "400 K": 0.364, "500 K": 0.386, "600 K": 0.399}, "vibrational_entropy_at_300_k_j_per_k_and_mole_of_atoms": 19.5, "zero_point_energy_mev_per_atom": 69.1}, "vibrations": {"method": "Our sums over the same harmonic r²SCAN+rVV10 modes and Allen–Feldman diffusivities of our DFT code, with the cells pooled. A participation ratio is 1 where all atoms share a mode's energy equally.", "known_error": "They weren't checked against measurements. In four cells of various glasses, VASP's wavenumbers agreed within about 5 cm⁻¹ (root mean square). So small a cell describes the lowest band poorly, and overstates a localised mode's participation ratio.", "columns": ["per cent of the modes", "their mean diffusivity in mm²/s", "per cent of the conductivity at 300 K", "their mean participation ratio at Γ", "per cent of the infrared intensity at Γ, by the Born charges of every cell"], "by_wavenumber_per_cm": {"0 to 50": [1.7, 0.896, 6.0, 0.16, 0.2], "50 to 100": [7.2, 0.475, 13.1, 0.22, 0.7], "100 to 150": [9.2, 0.378, 13.1, 0.24, 1.2], "150 to 200": [8.2, 0.332, 10.0, 0.32, 2.8], "200 to 250": [8.1, 0.293, 8.4, 0.37, 5.6], "250 to 300": [7.6, 0.303, 7.7, 0.37, 10.5], "300 to 350": [7.3, 0.31, 7.2, 0.39, 12.6], "350 to 400": [7.5, 0.323, 7.2, 0.37, 15.9], "400 to 450": [7.2, 0.322, 6.5, 0.37, 12.8], "450 to 500": [7.1, 0.324, 5.9, 0.35, 10.0], "500 to 550": [7.1, 0.292, 4.9, 0.33, 9.8], "550 to 600": [5.5, 0.282, 3.4, 0.31, 5.9], "600 to 650": [4.3, 0.286, 2.4, 0.29, 4.3], "650 to 700": [3.3, 0.293, 1.7, 0.28, 2.0], "700 to 750": [3.3, 0.275, 1.4, 0.26, 1.8], "750 to 800": [3.0, 0.19, 0.8, 0.19, 1.8], "800 to 850": [1.5, 0.118, 0.2, 0.07, 1.1], "850 to 900": [0.6, 0.101, 0.1, 0.05, 0.8], "900 to 950": [0.1, 0.042, 0.0, 0.02, 0.2]}}, "dielectric_response": {"method": "Perturbation theory in r²SCAN+rVV10 by our DFT code, on a shifted 2×2×2 mesh, with the ions' part from the harmonic modes at Γ. One soft mode can dominate that part in a cell, so these are medians over every cell.", "known_error": "These weren't themselves checked against measurements. In 356 oxide cells both constants were a median 2% above those of a method in VASP, whose static constant erred by about 25% against measured oxides. That one was 1.6 to 1.8 times too high for five of nine films with much La or Zr, and only 0.4 to 0.6 of the four highest measured constants, those of Nb₂O₅, SrTa₂O₆, LaLuO₃ and a bismuth borate.", "electronic_dielectric_constant": 4.48, "static_dielectric_constant": 20.1, "mean_born_charges_e": {"Hf": 5.04, "O": -2.5, "Sc": 3.86, "Ti": 4.67}}, "notes_on_the_results": {"remarks": ["2 of the 6 melts showed Bragg peaks at first, and ended amorphous only when cooled again, faster."]}, "run_times": ["r²SCAN+rVV10 relaxation, perturbation theory with a field and Allen–Feldman sums in our DFT code, 6 runs (100 to 102 atoms): 757 to 988 s each on 16 vCPUs (AMD EPYC)."]}